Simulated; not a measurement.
{"formula": "La2InBi5", "space_group": "Cmmm", "property": "surface energy and work function", "of": {"face": "(2 2 1)", "termination": "LaBi, with InBi3 at 0.10 Å beneath it as cut"}, "method": {"name": "r²SCAN+rVV10 on a slab", "program": "dft", "known_error": "In our r²SCAN tests, work functions were 0.2 eV too low on average and up to 0.7 (37 faces of 16 crystals), and five elements' mean surface energies within 21% of measurement; compounds' are untested."}, "notes": ["The surface stress is rough: in our test on one face of a metal, it went from 0.8 to 1.9 N/m with the mesh and the thickness.", "The cut breaks 11.8 La–Bi (3.46 to 3.47 Å), 4.7 Bi–Bi (3.46 to 3.58 Å), 4.7 In–Bi (3.33 to 3.46 Å) and 2.4 La–In (3.71 Å) bonds per nm², for the two new faces together.", "The slab is bare and stoichiometric. A learned potential (PET-OMat) chose its cut and starting positions, from which r²SCAN+rVV10 relaxed it. A reconstruction may have been missed, and no other thickness was tried.", "The values leave out spin–orbit coupling."], "structure": {"cell": {"a": 9.379, "b": 10.167, "c": 5.068}, "sites": [["La", "4i", 0, 0.2339, 0], ["In", "2c", 0.5, 0, 0.5], ["Bi", "2d", 0, 0, 0.5], ["Bi", "4f", 0.25, 0.25, 0.5], ["Bi", "4g", 0.2694, 0, 0]], "relaxed_in": "r²SCAN+rVV10", "starting_structure": "a calculated one from the Alexandria database", "slab": {"atoms": 32, "thickness_A": 11.4, "surface_cell": {"a": 6.92, "b": 12.27, "gamma": 87.4}}}, "values": {"surface_energy_J_per_m2": 0.57, "work_function_eV": 3.99, "tensile_surface_stress_averaged_over_directions_N_per_m": 1.0, "outer_atoms_move_out_from_slab_middle_A": {"La": -0.25, "Bi": 0.1}}, "ground_state": {"method": "r²SCAN+rVV10", "program": "dft", "energy_above_hull_meV_per_atom": 43, "magnetic_order": "none"}, "run_times": {"this_property": ["The learned potential PET-OMat, first guess at the structure, which DFT may not use (8 atoms): 11 s on 4 vCPUs (AMD EPYC).", "The learned potential PET-OMat, screening and relaxations of candidate slabs, 3 runs (at most 112 atoms): from 54 s (1 face) to 2.3 min (12 faces) on 16 vCPUs, summing to 4.2 min.", "r²SCAN+rVV10 relaxation in a fixed cell, 6 runs (cell with vacuum): from 68 s (16 atoms, 48 k-points, 9 steps) to 4.0 min (32 atoms, 24 k-points, 8 steps) on 16 vCPUs (Intel Xeon), summing to 14 min.", "r²SCAN+rVV10 single point, 10 runs: from 25 s (8 atoms, 858 k-points) to 1.9 min (32 atoms, 48 k-points, cell with vacuum) on 16 vCPUs (Intel Xeon), summing to 13 min.", "Together these used 8.3 vCPU-hours.", "These runs were for 6 cuts of its faces together."]}}